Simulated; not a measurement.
{"material": "amorphous Sn₆₀Hf₂₄Ga₁₆ oxide", "family": "amorphous oxide semiconductors", "design": {"base": "Sn", "second": "Hf", "second_percent": 24, "third": "Ga", "third_percent": 16, "fourth": null, "fourth_percent": 0}, "nominal_atomic_percent": {"Ga": 5.48, "Hf": 8.22, "O": 65.75, "Sn": 20.55}, "method": "One cell of this glass, which learned potentials quenched from the melt and DFT then relaxed. One cell's values scatter about the glass's. Springs kept the hot anions from pairing. So fast a quench leaves more disorder than a real glass has, and the composition may really crystallise or unmix. VASP then calculated the cells in r²SCAN+rVV10 at one k-point, without spin. A cell counts as relaxed if no force is over 0.15 eV/Å. A learned potential proposes how the ions follow a strain or a field, and directions in which it slides are pinned. That can leave one cell's modulus a fifth too high. The moduli are Voigt's averages, an upper bound. Neighbours are counted within 1.32 times the cation's usual distance to its three nearest anions, and their means are over the cations. The mean bond length averages each kind of bond's median. The formation energy is from the elements' crystals and molecules, whose runs had their own cutoff and k-meshes, with no correction. The electrons' responses are plain r²SCAN's. The spectrum is of independent electrons on a finer mesh, with the empty bands raised by HSE06's shift. Tauc's line is fitted where α is 30,000 to 200,000 per cm, and no gap is given where it ends well below the cells' lowest transitions. The index is at 633 nm, from ε∞ in a finite field, with that spectrum's dispersion.", "check_against_measurements": {"summary": "Against measurements on dense films and bulk glasses of oxides and oxynitrides, this method's mean error, and its root-mean-square error in a change, were: density 1% low and 5% (45 cases); Young's modulus 18% low and 21% (29 cases); index 1% high and 3% (34 cases); dielectric constant κ 3% low and 37% (76 cases); Tauc gap 13% low and 23% (31 cases, and 1 with no value). Over amorphous materials of all sorts, they were 1% high and 2% for 50 bond lengths, and 1% high and 13% for 53 coordination numbers. No formation energy or thermal conductivity was compared.", "properties": {"density": {"bar": "met", "least_change_taken_as_resolved": "12%"}, "Young's modulus": {"bar": "missed, with an error in a change of 21% (23% among films), against a bar of 11% and 64% for predicting no change", "least_change_taken_as_resolved": "26%"}, "refractive index": {"bar": "missed, with an error in a change of 4.1% among films, against a bar of 3.5% and 19% for predicting no change", "least_change_taken_as_resolved": "7%"}, "dielectric constant κ": {"bar": "missed, with an error in a change of 37% (45% among films), against a bar of 15% and 90% for predicting no change", "least_change_taken_as_resolved": "57%"}, "mean bond length": {"bar": "missed, with an error in a change of 2.7% among films, against a bar of 2% and 22% for predicting no change", "least_change_taken_as_resolved": "4%"}, "mean coordination number": {"bar": "missed, with an error in a change of 13% (15% among films), against a bar of 10% and 69% for predicting no change", "least_change_taken_as_resolved": "17%"}}}, "atoms_in_the_cell": {"Ga": 6, "Hf": 8, "O": 67, "Sn": 21}, "density_g_per_cm3": 6.932, "youngs_modulus_gpa": 125.294, "mean_coordination": 5.657, "mean_bond_length_angstrom": 2.051, "formation_energy_ev_per_atom": -2.233, "bulk_modulus_gpa": 115.8, "shear_modulus_gpa": 47.472, "failures": [], "structure_from_the_learned_potential": {"cubic_cell_side_angstrom": 10.922, "positions_angstrom": {"Ga": [[10.797, 3.394, 7.929], [2.676, 9.08, 7.538], [8.12, 5.209, 8.715], [2.504, 3.572, 6.164], [10.348, 1.511, 10.747], [1.636, 1.133, 8.541]], "Hf": [[0.322, 3.833, 2.135], [0.27, 5.999, 10.478], [6.774, 2.131, 3.436], [0.326, 6.166, 6.64], [9.666, 8.813, 5.65], [5.258, 9.663, 2.081], [8.538, 0.876, 6.194], [9.233, 4.063, 4.764]], "O": [[4.2, 3.138, 9.852], [6.034, 0.913, 9.652], [2.175, 6.966, 0.296], [9.008, 8.141, 3.735], [10.68, 4.217, 6.255], [4.285, 7.983, 1.488], [9.408, 10.183, 7.158], [6.62, 5.62, 7.72], [2.378, 3.422, 2.459], [7.582, 8.347, 6.066], [2.877, 7.769, 4.039], [8.774, 10.553, 4.67], [1.249, 10.245, 7.983], [0.304, 5.309, 8.599], [3.615, 8.893, 9.091], [8.938, 5.798, 6.037], [1.854, 5.191, 5.472], [2.131, 1.063, 10.312], [8.301, 9.109, 9.79], [7.281, 5.896, 1.414], [6.948, 5.163, 4.311], [6.037, 7.709, 10.12], [3.851, 5.8, 9.256], [1.591, 0.522, 3.192], [4.929, 2.507, 3.956], [0.543, 10.103, 5.151], [9.809, 5.22, 3.275], [8.876, 3.61, 8.216], [0.278, 8.163, 10.063], [4.929, 10.185, 0.128], [7.641, 0.916, 7.928], [8.979, 6.387, 9.768], [10.544, 10.628, 10.353], [2.441, 2.049, 5.109], [0.147, 7.389, 4.992], [7.864, 2.531, 5.164], [7.043, 4.232, 10.046], [4.147, 5.732, 3.709], [8.504, 3.116, 2.78], [1.428, 4.397, 0.179], [5.194, 7.286, 5.971], [4.236, 5.364, 1.195], [9.84, 7.459, 1.156], [10.84, 2.941, 3.955], [8.527, 2.137, 10.91], [5.782, 9.833, 7.727], [6.009, 2.888, 7.783], [3.881, 10.556, 3.212], [9.943, 4.686, 0.634], [3.56, 9.648, 5.9], [6.2, 8.98, 3.79], [4.05, 4.589, 6.597], [1.724, 2.843, 7.652], [0.119, 2.115, 1.308], [4.019, 1.857, 1.23], [7.137, 8.889, 1.373], [10.325, 7.855, 7.391], [6.731, 0.346, 2.544], [6.241, 3.457, 1.853], [1.063, 8.641, 2.438], [9.679, 10.429, 1.943], [1.14, 5.846, 2.482], [10.786, 1.875, 9.002], [3.695, 0.846, 8.19], [10.324, 1.663, 6.292], [6.213, 0.387, 5.621], [2.194, 7.333, 6.94]], "Sn": [[3.287, 1.736, 3.17], [4.072, 1.005, 10.29], [3.226, 3.706, 0.586], [7.911, 7.446, 0.191], [10.35, 9.411, 8.717], [7.056, 6.413, 5.885], [6.37, 9.678, 9.621], [2.897, 6.699, 2.249], [0.569, 1.257, 4.769], [5.681, 9.287, 5.715], [3.957, 7.427, 10.332], [4.955, 4.474, 8.413], [7.517, 2.403, 9.213], [10.865, 9.282, 0.877], [3.434, 6.415, 5.571], [5.505, 0.951, 7.42], [8.088, 3.964, 0.995], [2.199, 9.628, 4.077], [10.555, 7.042, 3.082], [8.125, 9.768, 2.93], [5.753, 5.227, 2.656]]}}, "structure_relaxed_by_dft": {"cubic_cell_side_angstrom": 10.903, "positions_angstrom": {"Ga": [[10.784, 3.396, 7.923], [2.676, 9.081, 7.516], [8.123, 5.208, 8.667], [2.487, 3.561, 6.148], [10.325, 1.503, 10.744], [1.632, 1.134, 8.527]], "Hf": [[0.316, 3.821, 2.146], [0.269, 5.995, 10.48], [6.75, 2.132, 3.465], [0.348, 6.157, 6.645], [9.649, 8.795, 5.623], [5.26, 9.651, 2.077], [8.531, 0.873, 6.194], [9.206, 4.053, 4.777]], "O": [[4.184, 3.134, 9.83], [6.026, 0.928, 9.659], [2.165, 6.959, 0.292], [8.98, 8.127, 3.717], [10.686, 4.213, 6.235], [4.286, 7.968, 1.483], [9.378, 10.159, 7.138], [6.586, 5.625, 7.72], [2.371, 3.427, 2.472], [7.572, 8.337, 6.055], [2.871, 7.746, 4.031], [8.773, 10.553, 4.645], [1.237, 10.236, 7.953], [0.295, 5.304, 8.597], [3.598, 8.9, 9.088], [8.897, 5.752, 6.088], [1.85, 5.183, 5.443], [2.118, 1.016, 10.313], [8.288, 9.094, 9.753], [7.274, 5.898, 1.415], [6.94, 5.166, 4.303], [6.029, 7.696, 10.084], [3.834, 5.803, 9.232], [1.583, 0.515, 3.171], [4.9, 2.515, 3.97], [0.54, 10.059, 5.133], [9.798, 5.205, 3.289], [8.855, 3.589, 8.193], [0.288, 8.136, 10.019], [4.924, 10.164, 0.128], [7.62, 0.909, 7.927], [8.974, 6.375, 9.753], [10.516, 10.6, 10.326], [2.424, 2.015, 5.114], [0.123, 7.351, 4.978], [7.849, 2.533, 5.18], [7.027, 4.233, 10.028], [4.139, 5.706, 3.693], [8.474, 3.11, 2.795], [1.417, 4.37, 0.174], [5.181, 7.279, 5.955], [4.239, 5.36, 1.178], [9.84, 7.439, 1.135], [10.804, 2.916, 3.955], [8.507, 2.133, 10.895], [5.767, 9.823, 7.708], [5.996, 2.888, 7.764], [3.883, 10.543, 3.209], [9.922, 4.669, 0.645], [3.557, 9.651, 5.876], [6.188, 8.949, 3.775], [4.046, 4.578, 6.582], [1.74, 2.853, 7.669], [0.114, 2.093, 1.334], [4.015, 1.855, 1.235], [7.134, 8.885, 1.357], [10.306, 7.845, 7.361], [6.72, 0.36, 2.544], [6.215, 3.45, 1.867], [1.097, 8.629, 2.42], [9.695, 10.387, 1.93], [1.128, 5.841, 2.449], [10.763, 1.873, 8.997], [3.685, 0.838, 8.175], [10.321, 1.662, 6.299], [6.222, 0.398, 5.595], [2.197, 7.325, 6.92]], "Sn": [[3.274, 1.733, 3.169], [4.061, 1.001, 10.276], [3.222, 3.702, 0.591], [7.892, 7.434, 0.177], [10.33, 9.391, 8.692], [7.035, 6.407, 5.888], [6.364, 9.672, 9.602], [2.892, 6.69, 2.239], [0.551, 1.23, 4.755], [5.68, 9.275, 5.694], [3.951, 7.423, 10.315], [4.94, 4.472, 8.4], [7.497, 2.405, 9.203], [10.886, 9.256, 0.854], [3.436, 6.394, 5.549], [5.493, 0.957, 7.397], [8.068, 3.952, 0.999], [2.207, 9.61, 4.064], [10.527, 7.025, 3.065], [8.125, 9.769, 2.905], [5.752, 5.234, 2.645]]}}, "run_times": ["melt and quench on the learned potential PET-MAD-S 1.6 (with VASP's single points, to correct its pressure), 6 runs (97 to 102 atoms): 2,160 to 4,873 s each on 16 vCPUs (AMD EPYC, Intel Xeon).", "r²SCAN+rVV10 relaxation in VASP, 6 runs (97 to 102 atoms): 839 to 4,526 s each on 16 vCPUs (AMD EPYC, Intel Xeon).", "r²SCAN response to a field in VASP, 4 runs (97 to 102 atoms): 1,545 to 2,596 s each on 16 vCPUs (AMD EPYC, Intel Xeon).", "r²SCAN+rVV10 force constants in VASP, 4 runs (97 to 102 atoms): 1,246 to 1,914 s each on 16 vCPUs (AMD EPYC).", "r²SCAN+rVV10 elastic constants in VASP, 6 runs (97 to 102 atoms): 2,138 to 4,175 s each on 16 vCPUs (AMD EPYC).", "HSE06 levels in VASP, 4 runs (97 to 102 atoms): 310 to 360 s each on 16 vCPUs (AMD EPYC).", "r²SCAN optical spectrum in VASP, 4 runs (97 to 102 atoms): 1,009 to 2,255 s each on 16 vCPUs (AMD EPYC, Intel Xeon)."]}